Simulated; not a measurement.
{"formula": "AgAu2Sn6", "space_group": "C2/m", "property": "optical response and colour of a metal", "method": {"name": "r²SCAN", "program": "dft", "known_error": "In our tests on 21 metals, its reflectance near 633 nm missed the measured one by 4 percentage points in the median, but by 19 to 28 in copper, TiN and AuAl₂, and in an earlier test by 38 in VN."}, "notes": ["The spectrum is that of independent particles, without local fields or spin–orbit coupling. The free electrons' damping isn't calculated, but taken as 0.1 eV. The transitions between bands are smeared by 0.1 eV, and their lifetimes, which would smooth peaks and dips, are left out.", "A reflectance is a flat surface's at normal incidence, and the colour is that of its mirror reflection in daylight. They and ε are means over polarisations. The film is free-standing and has that mean ε, and the sunlight is AM1.5G. The sphere is far smaller than the wavelength, and a value for a range is a mean over photon energy.", "r²SCAN puts the filled d bands of Au too high, so any transitions from them begin too low, in a true metal by some tenths of an eV.", "The lowest plasmon is taken as the first energy at which ε₁ rises through zero with an ε₂ under 2, or under 5 if that zero is sharp. The strongest peak of energy loss can lie far higher. Over 8 eV ε₁ often grazes zero, so the plasmon can be many eV wide, and another zero could have counted. Its energy hasn't been tested against measurement.", "The remaining notes are on the crystal's structure and ground state.", "r²SCAN puts grey tin, the reference for Sn, about 0.1 eV per atom too far below white tin, the metal (against the real difference in Mehl et al., arXiv:2010.07168). So a metal's formation energy can be about 0.1 eV too high for each Sn atom, as our fit to measured intermetallics also finds, with a wide scatter. That changes its energy above the hull only where elemental Sn is a competing phase."], "caution": "The crystal's structure or ground state is in some doubt; see the notes after the results.", "values": {"unscreened_plasma_energy_of_free_electrons_eV": 4.22, "least_unscreened_plasma_energy_over_polarisations_eV": 3.57, "polarisation_of_plasmon_and_onset": "in the direction in which the crystal conducts best", "lowest_plasmon_eV": 12.64, "interband_onset_eV": null, "reflectance_percent": {"450 nm": 72, "550 nm": 73, "633 nm": 72, "650 nm": 72}, "permittivity_at_633_nm": {"ε1": -18, "ε2": 36}, "interband_ε2": {"0.5 eV": 83, "0.75 eV": 68, "1 eV": 70, "1.25 eV": 50, "1.5 eV": 45, "2 eV": 34, "3 eV": 12, "5 eV": 4.5}, "plasmonic_quality_−ε1/ε2_at_633_nm": 0.5, "colour_CIELAB": {"L*": 88, "a*": -1, "b*": 1, "C*": 1}, "sunlight_absorbed_by_an_opaque_piece_percent": 29, "daylight_through_a_10_nm_film_percent": 13, "width_of_hyperbolic_range_eV": 0.0, "absorption_of_a_small_sphere_in_water_um2_per_um3": {"400 to 700 nm": 10, "700 to 1350 nm": 2.8}, "mean_interband_ε2_from_800_to_2500_nm": 62}, "structure": {"cell": {"a": 14.13, "b": 4.973, "c": 9.225, "beta": 135.66}, "sites": [["Ag", "2a", 0, 0, 0], ["Au", "4i", 0.3486, 0, 0.7874], ["Sn", "4i", 0.1201, 0, 0.723], ["Sn", "4i", 0.2808, 0, 0.4069], ["Sn", "4i", 0.4295, 0, 0.1726]], "relaxed_in": "r²SCAN", "starting_structure": "a calculated one from the Alexandria database"}, "ground_state": {"method": "r²SCAN", "program": "dft", "energy_above_hull_meV_per_atom": 84, "magnetic_order": "none"}, "notes_on_the_results": {"notes": ["The free electrons' plasma energy is 4.22 eV (4.8 along b, 4.2 nearly perpendicular to the bc plane and 3.6 at 6° from c). The plasmon is given for light polarised in the direction in which the crystal conducts best. With the transitions between bands, the lowest plasmon lies at 12.64 eV, where that polarisation's ε₁ rises through zero and ε₂, with the free electrons' part, is 0.68.", "For light polarised in the direction in which the crystal conducts best, the ε₂ of the transitions between bands is already over 1 at 0.3 eV, the lowest energy that is looked at, so no onset is given. A clear window, in which it stays under 1 just above the plasmon, is looked for only where the plasmon lies under 5 eV.", "The absorption of a small sphere of it in water has no strong, clear peak between 0.5 and 5 eV, but rises to 115 μm² per μm³ by 5 eV. The sphere's plasmon needs ε₁ near −3.5 and a small ε₂.", "From 0.39 eV to 1.11 eV, ε₁ is negative for one polarisation and positive for another, and that is the widest of several such stretches. But to count as hyperbolic it has to be larger in size than ε₂ in both, and no such range is 0.05 eV wide. Within that stretch it comes nearest at 0.64 eV, where ε is −44 + 104i along b and 30 + 70i at 12° from c.", "The remaining notes are on the crystal's structure and ground state.", "The crystal's relaxation moved far from the starting structure."]}, "run_times": {"this_property": ["r²SCAN single point with independent-particle optics (9 atoms, 288 k-points, 135 bands, k·p interpolation between the k-points): 3.8 min on 4 vCPUs (Intel Xeon)."]}}